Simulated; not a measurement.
{"material": "amorphous SiO₂/largely crystalline HfO₂ with an oxide layer of 75% Sn and 25% Y", "family": "dipole layers between amorphous silica and largely crystalline hafnia", "design": {"dopant": "Sn", "codopant": "Y", "share": 25}, "added_cations_1e14_per_cm2": {"Sn": 5.44, "Y": 1.81}, "method": "Learned potentials made this structure. NEP89 quenched the two films, and PET-MAD relaxed them, and then, with every mass set to 25 u, melted the middle of the stack at 5000 K, held it at 3200 K for 4.5 ps, cooled it to 1400 K in 9 ps and then to 100 K, and relaxed it. r²SCAN at 500 eV (PAW, Γ point, dipole correction) then relaxed it for up to 12 steps, towards 0.12 eV/Å. Atoms tagged 0 stayed where the potentials put them, and those tagged 2 moved as one body. The undoped stacks' and crystalline oxides' values were calculated beforehand in the DFT code, with the same PAW files. A threshold shift is the vacuum step of a blank, which is the same stack with a layer of HfO₂, less this stack's.", "check_against_measurements": "This method missed its check: for six elements, differences between mean shifts were 0.32 V off, where 0.25 was allowed and predicting no change gives 0.44. That supports a large change's direction, and not its size. The other quantities are unchecked. No measured shift was compared for Sn. Measured with Y alone, in other stacks: −0.14 V for 0.1 nm of its oxide, and −0.22 V for 0.7 nm (Zheng et al., IEEE Transactions on Electron Devices, 2022).", "limits": "There is no silicon channel, gate metal or fixed charge, and the layer was put at the interface by hand. The potentials have no explicit long-range electrostatics. PET-MAD's energies favour large dipoles more than r²SCAN's do, so it probably exaggerates differences between layers. The slab's free faces can set its gap. The melt's height is fixed by an assumed volume for each oxide, which the added thickness mostly repeats.", "note": "This is one small glass. Its step scatters from glass to glass by 0.6 to 1.2 V, depending on the layer, so only the mean of many is a prediction. A state's shares are as the DFT code divides it among the atoms, and another division would give other shares.", "zero_of_the_shifts": "The blank only adds HfO₂ to HfO₂, which should shift nothing, yet its vacuum step lies 0.26 ± 0.05 V from that of the stack with no layer, for an unknown cause. So the zero of these shifts is unsure by about that much, and those from the blank were mostly more negative than the measured ones. This layer's mean shift is negative from the blank and positive from the stack with no layer, so the calculation doesn't show which way it moves a threshold.", "threshold_shift_of_all_cells_V": {"mean": -0.056, "standard_error": 0.067, "cells": 123, "mean_from_the_stack_with_no_layer": 0.187}, "r2SCAN": {"vacuum_step_hafnia_less_silica_eV": -1.953, "slab_gap_eV": 3.2, "highest_filled_state_shares": {"O": 0.96, "Si": 0.01, "Hf": 0.01, "Sn": 0.0, "Y": 0.01}, "lowest_empty_state_shares": {"O": 0.6, "Si": 0.04, "Hf": 0.05, "Sn": 0.29, "Y": 0.02}, "threshold_shift_V": 0.452, "largest_force_left_eV_per_angstrom": 0.785, "dopants": {"Sn": {"effective_coordination_number": 5.09, "oxygen_bond_angstrom": 2.044, "share_of_its_oxygens_on_Si": 0.48, "share_of_its_oxygens_on_Hf": 0.33}, "Y": {"effective_coordination_number": 4.57, "oxygen_bond_angstrom": 2.262, "share_of_its_oxygens_on_Si": 0.4, "share_of_its_oxygens_on_Hf": 0.2}}, "Si_O_Si_bridges": 41, "oxygens_on_one_Si": 14, "O_O_bonds": 0}, "structure_from_the_learned_potentials": {"cell_angstrom": [10.5, 10.5, 29.0], "elements": "O Si O O O O Si O O O Si O O O Si O O Si O Si O Si O O O Si O Si Si O Si Si O O O O Si O O O O O Si O O O O O Si Si Si Si O O O O O O O O Si O O Si Si Si O O Si O Si O O Hf O Hf Hf Hf Hf O Hf O Hf Hf O O Hf O Hf O Hf O Hf O O Hf O O O Hf O Hf O O O O O O O O O O Hf O O O O O O O O O O O Hf Hf Hf O Hf O O Hf O O O O Hf O Hf O Hf O O O O O O Sn O O Sn Sn O O O O O Sn Y Sn O Sn Y O O O O", "tags": "01010000100110100100010101110100001000111101111011010101101111101001001111221122122112121211222211111221222112212122211112221221111212111222212111111111111111111111111", "positions_angstrom": [[2.121, 7.28, 5.091], [6.563, 8.416, 9.818], [10.264, 1.556, 7.826], [4.714, 3.934, 15.966], [2.691, 8.242, 7.58], [8.355, 8.876, 6.645], [4.831, 10.38, 5.974], [0.05, 10.174, 5.865], [7.089, 9.456, 14.293], [6.27, 8.581, 8.213], [0.687, 0.964, 6.602], [2.839, 9.085, 11.192], [1.421, 2.668, 9.765], [10.127, 7.461, 5.462], [1.376, 6.442, 11.234], [0.096, 8.623, 7.878], [5.405, 4.219, 6.24], [6.165, 5.419, 9.814], [1.073, 3.748, 7.43], [0.381, 2.865, 8.585], [3.674, 9.359, 5.396], [8.31, 3.131, 10.068], [3.021, 3.514, 5.568], [7.859, 9.346, 10.074], [0.8, 4.905, 5.107], [5.503, 3.55, 14.572], [10.432, 7.632, 15.018], [4.311, 0.698, 14.348], [0.868, 6.426, 5.674], [7.097, 3.865, 14.408], [1.425, 3.586, 5.855], [3.498, 0.993, 8.197], [4.831, 1.484, 5.5], [4.603, 10.494, 7.567], [7.826, 0.406, 12.174], [6.742, 6.724, 6.483], [9.913, 8.779, 6.415], [4.023, 2.496, 7.799], [3.349, 0.99, 9.802], [4.537, 4.306, 13.421], [9.195, 0.948, 14.348], [8.502, 3.368, 11.67], [6.857, 8.356, 6.727], [5.202, 5.234, 11.083], [0.258, 5.293, 11.253], [9.58, 3.608, 9.198], [6.955, 6.83, 10.045], [1.055, 6.288, 7.293], [3.971, 4.653, 11.932], [10.004, 7.721, 13.465], [1.317, 7.613, 8.183], [8.521, 0.171, 10.712], [0.813, 2.128, 5.452], [10.134, 10.421, 10.778], [2.126, 0.716, 7.345], [1.566, 9.715, 13.825], [8.117, 1.524, 9.886], [6.137, 9.443, 5.731], [7.1, 4.109, 9.632], [1.431, 7.167, 9.767], [4.242, 9.083, 12.047], [4.36, 0.038, 12.853], [3.464, 3.259, 11.286], [5.452, 5.758, 6.854], [8.266, 10.267, 13.58], [3.242, 7.932, 6.062], [4.287, 6.706, 6.247], [5.396, 8.84, 10.886], [4.372, 2.923, 6.256], [5.309, 5.519, 8.46], [2.533, 2.062, 10.751], [8.83, 6.719, 13.004], [5.935, 9.776, 18.084], [7.943, 5.841, 18.321], [2.608, 3.406, 21.888], [4.358, 4.821, 22.374], [5.987, 3.398, 19.7], [4.285, 0.629, 18.616], [4.358, 10.068, 22.388], [6.112, 5.933, 22.094], [6.175, 8.617, 19.822], [9.606, 3.403, 21.892], [0.858, 4.818, 22.374], [2.834, 8.273, 19.74], [0.936, 2.047, 19.955], [2.607, 0.681, 22.092], [0.936, 5.807, 18.635], [4.356, 8.694, 23.859], [9.492, 8.569, 16.637], [7.854, 3.445, 23.847], [7.728, 1.028, 18.033], [7.756, 2.159, 19.808], [9.608, 2.152, 23.476], [2.607, 8.654, 21.904], [4.354, 3.449, 23.845], [0.859, 10.066, 22.388], [2.585, 6.937, 18.146], [0.906, 4.569, 20.224], [9.87, 7.056, 18.005], [9.587, 3.094, 19.727], [7.661, 7.443, 16.783], [7.86, 4.818, 22.377], [0.857, 6.252, 23.905], [7.893, 9.775, 20.265], [4.358, 1.01, 23.904], [6.105, 3.408, 21.89], [6.105, 8.656, 21.904], [2.644, 1.773, 17.975], [7.777, 4.636, 20.102], [0.858, 1.008, 23.906], [0.86, 3.447, 23.845], [0.457, 2.465, 15.714], [2.608, 7.399, 23.483], [4.266, 1.984, 20.083], [7.863, 6.252, 23.908], [9.608, 0.675, 22.096], [6.11, 0.681, 22.094], [2.783, 5.774, 15.766], [6.008, 5.095, 18.146], [8.033, 10.024, 16.596], [0.818, 9.824, 20.283], [9.609, 5.931, 22.09], [9.606, 8.652, 21.903], [4.358, 6.254, 23.903], [9.65, 8.384, 19.897], [7.856, 10.066, 22.39], [6.108, 2.156, 23.475], [9.634, 4.575, 18.26], [2.644, 3.181, 19.77], [9.921, 4.214, 14.204], [7.857, 2.47, 16.706], [2.609, 2.157, 23.473], [4.439, 9.828, 20.268], [2.606, 5.933, 22.089], [7.809, 7.293, 19.659], [5.379, 1.914, 14.398], [0.896, 0.454, 18.571], [7.858, 1.007, 23.909], [9.609, 7.399, 23.483], [0.858, 8.694, 23.859], [6.11, 7.402, 23.485], [4.308, 4.49, 20.245], [7.853, 8.693, 23.861], [5.83, 1.925, 18.174], [4.849, 7.497, 16.279], [1.808, 1.317, 11.978], [0.792, 7.599, 12.356], [0.934, 0.724, 14.938], [9.777, 9.57, 18.376], [0.93, 7.262, 20.038], [4.21, 5.841, 17.315], [9.306, 4.894, 12.51], [4.148, 7.973, 13.218], [4.654, 7.37, 19.504], [9.696, 1.605, 18.305], [2.89, 1.462, 14.826], [2.685, 9.742, 18.4], [8.825, 2.866, 15.105], [3.04, 7.888, 14.982], [6.29, 8.941, 16.123], [0.631, 10.052, 16.48], [1.204, 9.92, 11.854], [2.514, 3.461, 16.045], [4.557, 10.023, 15.492], [2.505, 4.405, 18.075], [9.489, 9.233, 13.192], [2.754, 5.776, 11.812]]}, "structure_after_r2SCAN": {"cell_angstrom": [10.5, 10.5, 29.0], "elements": "O Si O O O O Si O O O Si O O O Si O O Si O Si O Si O O O Si O Si Si O Si Si O O O O Si O O O O O Si O O O O O Si Si Si Si O O O O O O O O Si O O Si Si Si O O Si O Si O O Hf O Hf Hf Hf Hf O Hf O Hf Hf O O Hf O Hf O Hf O Hf O O Hf O O O Hf O Hf O O O O O O O O O O Hf O O O O O O O O O O O Hf Hf Hf O Hf O O Hf O O O O Hf O Hf O Hf O O O O O O Sn O O Sn Sn O O O O O Sn Y Sn O Sn Y O O O O", "tags": "01010000100110100100010101110100001000111101111011010101101111101001001111221122122112121211222211111221222112212122211112221221111212111222212111111111111111111111111", "positions_angstrom": [[2.121, 7.28, 5.091], [6.729, 8.405, 9.752], [10.264, 1.556, 7.826], [5.363, 3.749, 15.645], [2.691, 8.242, 7.58], [8.355, 8.876, 6.645], [4.831, 10.38, 5.974], [0.05, 10.174, 5.865], [7.64, 9.641, 14.068], [6.27, 8.581, 8.213], [0.687, 0.964, 6.602], [2.987, 9.155, 11.025], [1.35, 2.684, 9.838], [10.127, 7.461, 5.462], [1.277, 6.371, 11.176], [0.096, 8.623, 7.878], [5.405, 4.219, 6.24], [6.211, 5.414, 9.775], [1.073, 3.748, 7.43], [0.381, 2.865, 8.585], [3.674, 9.359, 5.396], [8.386, 3.138, 9.984], [3.021, 3.514, 5.568], [8.064, 9.306, 9.925], [0.8, 4.905, 5.107], [5.941, 3.719, 14.127], [10.591, 7.894, 14.9], [4.842, 0.989, 13.901], [0.868, 6.426, 5.674], [7.447, 4.313, 13.844], [1.425, 3.586, 5.855], [3.498, 0.993, 8.197], [4.831, 1.484, 5.5], [4.603, 10.494, 7.567], [8.182, 0.508, 11.911], [6.742, 6.724, 6.483], [9.913, 8.779, 6.415], [4.023, 2.496, 7.799], [3.29, 1.021, 9.801], [4.582, 4.441, 13.341], [9.7, 1.198, 13.993], [8.686, 3.325, 11.56], [6.857, 8.356, 6.727], [5.204, 5.242, 11.009], [0.023, 5.415, 11.26], [9.59, 3.696, 9.073], [7.048, 6.801, 10.008], [1.055, 6.288, 7.293], [3.96, 4.68, 11.839], [10.14, 7.82, 13.359], [1.317, 7.613, 8.183], [8.771, 0.179, 10.427], [0.813, 2.128, 5.452], [10.39, 10.398, 10.444], [2.126, 0.716, 7.345], [2.02, 9.745, 13.683], [8.263, 1.532, 9.657], [6.137, 9.443, 5.731], [7.115, 4.088, 9.631], [1.422, 7.166, 9.75], [4.411, 9.185, 11.836], [4.632, 0.182, 12.513], [3.458, 3.221, 11.326], [5.452, 5.758, 6.854], [8.731, 10.525, 13.311], [3.242, 7.932, 6.062], [4.287, 6.706, 6.247], [5.578, 8.912, 10.747], [4.372, 2.923, 6.256], [5.309, 5.519, 8.46], [2.492, 2.068, 10.778], [8.845, 6.966, 12.98], [6.368, 10.292, 17.793], [8.381, 6.445, 17.953], [3.076, 3.98, 21.538], [4.826, 5.394, 22.023], [6.528, 3.957, 19.381], [4.797, 1.235, 18.284], [4.826, 10.641, 22.037], [6.58, 6.506, 21.743], [6.6, 9.153, 19.494], [10.074, 3.976, 21.542], [1.326, 5.392, 22.023], [3.106, 8.999, 19.375], [1.417, 2.604, 19.591], [3.075, 1.254, 21.741], [1.344, 6.443, 18.351], [4.824, 9.268, 23.509], [9.955, 9.217, 16.334], [8.322, 4.019, 23.496], [8.313, 1.539, 17.761], [8.346, 2.721, 19.499], [10.076, 2.726, 23.125], [3.075, 9.228, 21.553], [4.822, 4.022, 23.494], [1.327, 10.64, 22.037], [2.828, 7.743, 17.714], [1.339, 5.131, 19.889], [10.323, 7.799, 17.784], [10.096, 3.735, 19.362], [8.098, 7.971, 16.554], [8.328, 5.392, 22.027], [1.325, 6.826, 23.554], [8.278, 10.342, 19.912], [4.826, 1.583, 23.554], [6.573, 3.982, 21.539], [6.573, 9.229, 21.554], [3.181, 2.455, 17.628], [8.281, 5.196, 19.775], [1.326, 1.582, 23.555], [1.328, 4.02, 23.494], [1.106, 2.764, 15.22], [3.076, 7.973, 23.133], [4.747, 2.554, 19.761], [8.331, 6.826, 23.557], [10.076, 1.249, 21.746], [6.578, 1.254, 21.743], [3.606, 6.158, 15.63], [6.485, 5.623, 17.846], [8.436, 10.562, 16.277], [1.373, 10.355, 19.856], [10.077, 6.504, 21.739], [10.074, 9.226, 21.552], [4.826, 6.827, 23.553], [10.06, 9.02, 19.533], [8.324, 10.64, 22.039], [6.576, 2.73, 23.124], [10.106, 5.253, 17.89], [3.124, 3.773, 19.439], [10.191, 4.616, 13.986], [8.232, 2.869, 16.261], [3.077, 2.73, 23.123], [4.858, 10.356, 19.917], [3.074, 6.506, 21.738], [8.217, 7.866, 19.342], [5.98, 2.123, 13.669], [1.353, 1.108, 18.145], [8.326, 1.581, 23.559], [10.077, 7.972, 23.133], [1.326, 9.267, 23.509], [6.578, 7.975, 23.134], [4.815, 5.072, 19.897], [8.321, 9.266, 23.51], [6.422, 2.425, 17.958], [5.335, 8.039, 16.171], [1.774, 1.292, 12.046], [0.922, 7.626, 12.276], [1.62, 1.043, 14.394], [10.083, 10.374, 18.11], [1.342, 7.826, 19.795], [4.634, 6.594, 17.432], [8.946, 5.034, 12.531], [4.412, 8.106, 13.024], [4.987, 7.895, 19.052], [10.236, 2.374, 17.808], [3.487, 1.801, 14.423], [3.152, 10.44, 17.998], [9.598, 3.054, 14.931], [3.518, 8.237, 14.87], [6.748, 9.411, 15.865], [1.061, 10.585, 16.126], [1.285, 9.785, 11.741], [3.264, 3.957, 15.709], [5.116, 10.442, 15.14], [3.031, 5.131, 17.88], [9.938, 9.423, 12.936], [2.683, 5.697, 11.7]]}, "run_times": ["melt and quench of 2 cells with the learned potential PET-MAD, 64 runs (167 atoms): 2,192 to 5,399 s each on 4 vCPUs (AMD EPYC, Intel Xeon).", "r²SCAN relaxation, 127 runs (167 atoms): 117 to 1,279 s each on 16 vCPUs (AMD EPYC, Intel Xeon).", "HSE06 single point, 4 runs (167 atoms): 496 to 995 s each on 16 vCPUs (AMD EPYC, Intel Xeon)."]}